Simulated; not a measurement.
{"formula": "YSc2Ru", "space_group": "Cmcm", "property": "plasma frequency and Fermi velocity", "method": {"name": "r²SCAN", "program": "The DFT code and BoltzTraP2 26.3.1", "known_error": "In our tests on 28 metals, its plasma frequencies missed the measured ones by 13% in the median and were mostly too high, most of all in the magnets Fe and FeSn, at 1.7 and 2.6 times the measured."}, "notes": ["BoltzTraP2 interpolated the bands from 484 irreducible k-points. The sums over the Fermi surface are at 300 K, without spin–orbit coupling. The plasma frequency is Drude's, unscreened. All electrons are taken to have one mean free path λ, which isn't calculated. Correlations that make electrons heavier are left out.", "These are the figures of the magnetic order that is given, and can change much with that order."], "caution": "The crystal's structure or ground state is in some doubt; see the notes after the results.", "structure": {"cell": {"a": 3.818, "b": 11.448, "c": 8.463}, "sites": [["Y", "4c", 0, 0.0677, 0.25], ["Sc", "8f", 0, 0.3512, 0.0664], ["Ru", "4c", 0, 0.753, 0.25]], "relaxed_in": "r²SCAN", "starting_structure": "a calculated one from the Alexandria database"}, "values": {"plasma_frequency_eV": 2.18, "rms_fermi_velocity_1e5_m_per_s": 2.17, "resistivity_times_mean_free_path_1e-16_ohm_m2": 24.5, "lowest_plasma_frequency_eV": 1.69, "highest_plasma_frequency_eV": 2.44, "resistivity_times_mean_free_path_along_best_axis_1e-16_ohm_m2": 20.8, "resistivity_times_mean_free_path_along_worst_axis_1e-16_ohm_m2": 37.5, "spin_polarisation_of_current_percent": 20}, "ground_state": {"method": "r²SCAN", "program": "dft", "energy_above_hull_meV_per_atom": 58, "magnetic_order": "ferromagnetic", "kind_of_order_is_decided_in_this_method": false}, "notes_on_the_results": {"notes": ["The plasma frequency is 2.44 eV along a, 2.33 along c and 1.69 along b, with a root mean square of 2.18.", "The resistivity times λ is 20.8 × 10⁻¹⁶ Ω m² along a, 21.0 along c and 37.5 along b, with a harmonic mean of 24.5.", "The mean plasma frequency is 1.69 eV for the majority spin and 1.37 eV for the minority spin, which add in squares. In these sums the two spins have 0.46 and 0.43 states per eV and atom, with root-mean-square velocities of 2.35 and 1.96 × 10⁵ m/s. With one relaxation time, the current's spin polarisation is 20%, in favour of the majority spin.", "The remaining notes are on the crystal's structure and ground state.", "The magnetic order is undecided, since a rougher run with opposed spins, which are slight within the atomic spheres, ended near or below parallel spins and wasn't followed up. DFT often gives a metal weak moments that the real one lacks, so this one's may not be real."]}, "run_times": {"this_property": ["r²SCAN single point with band energies, 5 runs (8 atoms, 432 k-points, spin-polarised): from 29 s (bands at 201 k-points) to 38 s (bands at 484 k-points) on 16 vCPUs (AMD EPYC), summing to 2.8 min.", "BoltzTraP2, band interpolation and Boltzmann transport, 3 runs (8 atoms): from 6 s (16 bands, 83 irreducible k-points) to 8 s (17 bands, 484 irreducible k-points) on 4 vCPUs (AMD EPYC), summing to 21 s.", "Together these used 47 vCPU-minutes."]}}